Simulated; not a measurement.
{"formula": "C15H10N4O2", "space_group": "P-1", "property": "Bader charges", "method": {"name": "r²SCAN+rVV10, with Bader's analysis of the density", "program": "our DFT code", "known_error": "In our tests on over 100 crystals, our DFT code's and VASP's mean charges of an element differed by 0.01 e in the median, and by about 0.3 e at most, in perchlorates, where our DFT code's match a calculation with all the electrons."}, "notes": ["Sites are numbered by element in the order of the structure's list, and are given only where an element's atoms differ by 0.05 e or more.", "A Bader charge is not an oxidation state: in a salt it's usually smaller, and in an alloy it also counts how the atoms share the space.", "Our own script averages the atoms' charges, and gives any maximum of the density on a bond between two like atoms of a non-metal or metalloid to those atoms.", "The remaining notes are on the crystal's structure and ground state.", "In a crystal of molecules, the gap in r²SCAN+rVV10 was typically 35 to 45% narrower than by G₀W₀ in our tests."], "values": {"mean_charges_e": {"C": 0.29, "H": 0.09, "O": -1.2, "N": -0.71}, "charges_of_unlike_sites_e": {"C1": 0.01, "C2": 0.38, "C3": -0.03, "C4": 0.42, "C5": 0.0, "C6": 0.74, "C7": 1.47, "C8": -0.04, "C9": -0.03, "C10": 1.48, "C11": -0.04, "C12": -0.03, "C13": -0.01, "C14": -0.03, "C15": -0.02, "H1": 0.1, "H2": 0.09, "H3": 0.11, "H4": 0.1, "H5": 0.06, "H6": 0.12, "H7": 0.12, "H8": 0.12, "H9": 0.06, "H10": 0.07, "N1": -0.87, "N2": -0.07, "N3": -0.61, "N4": -1.27}, "mean_basin_volumes_Å3": {"C": 9.6, "H": 6.2, "O": 19.0, "N": 12.6}}, "structure": {"cell": {"a": 6.781, "b": 7.945, "c": 11.715, "alpha": 85.59, "beta": 82.71, "gamma": 73.07}, "sites": [["C", "2i", -0.0027, 0.2457, 0.0469], ["C", "2i", 0.0473, 0.3579, 0.1171], ["C", "2i", 0.1492, 0.1698, 0.9609], ["C", "2i", 0.2408, 0.3925, 0.1025], ["C", "2i", 0.2444, 0.0948, 0.5102], ["C", "2i", 0.2637, 0.5294, 0.735], ["C", "2i", 0.2597, 0.8344, 0.6595], ["C", "2i", 0.2549, 0.9221, 0.5435], ["C", "2i", 0.25, 0.1392, 0.3925], ["C", "2i", 0.2684, 0.6285, 0.5266], ["C", "2i", 0.2659, 0.7977, 0.4636], ["C", "2i", 0.264, 0.0138, 0.3124], ["C", "2i", 0.2707, 0.8402, 0.3467], ["C", "2i", 0.3446, 0.2026, 0.9457], ["C", "2i", 0.3939, 0.3134, 0.0155], ["H", "2i", 0.1185, 0.0843, 0.902], ["H", "2i", 0.1511, 0.7819, 0.9398], ["H", "2i", 0.2326, 0.1926, 0.5722], ["H", "2i", 0.2451, 0.2732, 0.364], ["H", "2i", 0.2681, 0.053, 0.2216], ["H", "2i", 0.2775, 0.7429, 0.2852], ["H", "2i", 0.3227, 0.4005, 0.6976], ["H", "2i", 0.3638, 0.5423, 0.7975], ["H", "2i", 0.4573, 0.1388, 0.8769], ["H", "2i", 0.4566, 0.6604, 0.9975], ["O", "2i", 0.2653, 0.8914, 0.7517], ["O", "2i", 0.2769, 0.4874, 0.4911], ["N", "2i", 0.0585, 0.5418, 0.7933], ["N", "2i", 0.0607, 0.5482, 0.2442], ["N", "2i", 0.2395, 0.5102, 0.1828], ["N", "2i", 0.2615, 0.661, 0.6435]], "relaxed_in": "r²SCAN+rVV10", "starting_structure": "a measured one from the Crystallography Open Database"}, "ground_state": {"method": "r²SCAN+rVV10", "program": "our DFT code", "energy_above_hull_meV_per_atom": 254, "magnetic_order": "none"}, "notes_on_the_results": {"notes": ["The remaining notes are on the crystal's structure and ground state.", "Its volume ends 6% smaller than in the measured structure from which it began. The calculation leaves out thermal and zero-point expansion."]}, "run_times": {"this_property": ["Our DFT code, r²SCAN+rVV10 single point with Bader charges (62 atoms, 80 k-points): 78 s on 16 vCPUs (Intel Xeon)."]}}